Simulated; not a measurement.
{"formula": "Cu2Au3Ge", "space_group": "P4/mmm", "property": "relaxed structure and formation energy", "method": {"name": "r²SCAN", "program": "dft", "known_error": "On alloys and other crystals with few anions or none in our tests, it missed measured formation enthalpies by 0.05 eV per atom and volumes by 1.5% on average. Its competing phases and elements may have used any of our builds. Put on one zero, their energies agreed within 0.13 meV per atom in nine of ten, but about one magnetic run in fifty ended in another state."}, "notes": ["DFT took every step of the relaxation. No distortion of lower symmetry was looked for, except any that an order of spins or orbitals brings, so the crystal may be unstable against one.", "The values with spin–orbit coupling rest on a further run, with no atom moved. All the others leave it out.", "The hull is built from a list of measured and predicted phases of these elements, in the same method. Most of those were relaxed by a learned potential and then loosely by DFT, which in a few left the potential's cell as it was.", "In our tests the cohesive energies of 22 transition metals missed by 0.4 eV per atom on average, and a compound carries its elements' errors in proportion.", "The states at the Fermi level are averaged over about 0.1 eV.", "A label such as Au1 counts that element's sites, in the structure's order.", "The formation energy is relative to fcc Cu, fcc Au and diamond Ge.", "Our list of phases has no other structure of this formula, so none was compared."], "caution": "Some of these results are doubtful; see the notes after them.", "values": {"formation_energy_eV_per_atom": 0.063, "energy_above_hull_meV_per_atom": 105, "cohesive_energy_eV_per_atom": 3.59, "band_gap_eV": 0.0, "states_at_fermi_level_per_eV_per_atom": 0.27, "unenhanced_sommerfeld_coefficient_mJ_per_K2_per_mol_of_atoms": 0.63, "density_g_per_cm3": 13.88, "volume_Å3_per_atom": 15.77, "magnetic_order": "none", "formation_energy_with_spin_orbit_eV_per_atom": 0.058, "band_gap_with_spin_orbit_eV": 0.0, "states_at_fermi_level_with_spin_orbit_per_eV_per_atom": 0.28, "dimensions_of_bonding": 3, "is_polar": false, "nearest_neighbours_Å": {"Cu–Au": 2.68, "Ge–Ge": 2.9}, "neighbours": {"Cu": "8 Au at 2.68 Å and 4 Cu at 2.90 Å [cuboctahedron]", "Au1": "8 Cu at 2.68 Å and 4 Au at 2.90 Å [cuboctahedron]", "Au2": "4 Cu at 2.68 Å, 4 Au at 2.90 Å and 4 Ge at 2.98 Å [cuboctahedron]", "Ge": "4 Ge at 2.90 Å and 8 Au at 2.98 Å [cuboctahedron]"}, "shortest_distances_of_other_pairs_Å": {"Cu–Ge": 3.9}, "lowest_mixture_of_other_formulas": [{"formula": "Cu2Au3", "space_group": "I4/mmm", "share_of_atoms": 0.833, "formation_energy_eV_per_atom": -0.05, "structure_is_from": "Alexandria"}, {"formula": "Ge", "share_of_atoms": 0.167}], "energy_above_that_mixture_meV_per_atom": 105}, "structure": {"cell": {"a": 2.899, "c": 11.257}, "sites": [["Cu", "2g", 0, 0, 0.1533], ["Au", "1c", 0.5, 0.5, 0], ["Au", "2h", 0.5, 0.5, 0.3074], ["Ge", "1b", 0, 0, 0.5]], "relaxed_in": "r²SCAN", "before_relaxation": {"source": "a calculated one from the Alexandria database", "space_group": "P4/mmm", "cell": {"a": 2.854, "c": 12.084}, "sites": [["Cu", "2g", 0, 0, 0.1538], ["Au", "1c", 0.5, 0.5, 0], ["Au", "2h", 0.5, 0.5, 0.307], ["Ge", "1b", 0, 0, 0.5]]}}, "notes_on_the_results": {"notes": ["In a separate calculation of its elastic constants at 0 K, a strain lowered the structure's energy, so it came out mechanically unstable. These values are for it undistorted.", "Started from a learned potential's guess instead, DFT relaxes the crystal into another form, which isn't clearly lower.", "No lower state came from starting with parallel or opposed spins."]}, "run_times": {"relaxation_and_ground_state": ["The learned potential PET-MAD, first guess at the structure, which DFT may not use (6 atoms): 16 s on 4 vCPUs (AMD EPYC).", "r²SCAN single point, 24 runs: from 6 s (6 atoms, 324 k-points, light settings) to 37 s (12 atoms, 200 k-points, spin-polarised, light settings) on 4 vCPUs (AMD EPYC), summing to 6.1 min.", "r²SCAN relaxation, 7 runs (6 atoms): from 10 s (243 k-points, 5 steps) to 24 s (196 k-points, 14 steps) on 4 vCPUs (AMD EPYC), summing to 2.0 min.", "r²SCAN single point with band energies (6 atoms, 484 k-points, bands at 207 k-points): 18 s on 4 vCPUs (AMD EPYC).", "r²SCAN single point with density of states (6 atoms, 200 k-points, 1,600-point k-mesh for the density of states): 15 s on 4 vCPUs (AMD EPYC).", "r²SCAN+SOC single point with density of states (6 atoms, 200 k-points, 1,600-point k-mesh for the density of states): 15 s on 16 vCPUs (AMD EPYC).", "Together these used 40 vCPU-minutes."]}}